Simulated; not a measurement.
{"material": "Pnma SrZrO₃(010) on Fm-3m Cu(100)", "what": "A dielectric film's permittivity, and the inverse capacitance of its ideal interface, calculated in r²SCAN+rVV10", "check_against_measurements": "The interface capacitance from this method failed its check against measurements, so it is only an ideal, abrupt interface's and shouldn't be taken for a real device's. On six measured capacitors it did worse than guessing, being about 60 m²/F too low for two of amorphous Al₂O₃, for which sapphire stood in, and from 7 too low to 9 too high for the others. The permittivities were far better than guessing, but also missed the bars that were set beforehand: the static one through a few crystals with soft modes, and the electronic one narrowly.", "cell": {"method": "Both lattices are from r²SCAN+rVV10 in VASP, and the electrode is strained to fit the film. This is the pair's smallest fit, whose faces needn't be those that would grow. The learned potential PET-MAD, with D3's dispersion, relaxed 32 placings and chose the endings and how the two lie. r²SCAN+rVV10 in our DFT code then relaxed the stack to 0.01 eV/Å, within any symmetry that it nearly had, and with the electrode's last 3 Å held where that potential left it. The DFT runs have no spin. It wasn't searched for unstable modes, and nothing tests whether the two would react.", "film": {"bulk_lattice_lengths_A": [5.826, 8.203, 5.782], "atoms": 70, "thickness_between_outer_atoms_A": 26.8, "plane_at_the_interface_before_relaxing": "2 Zr and 2 O"}, "electrode": {"bulk_lattice_lengths_A": [3.569, 3.569, 3.569], "atoms": 30, "thickness_between_outer_atoms_A": 8.6, "plane_at_the_interface_before_relaxing": "5 Cu", "strain_in_the_plane": "+3.2% and +2.5%"}, "shortest_distance_across": "2.00 Å, from the electrode's Cu to the film's O"}, "definitions": "The permittivity is along the film's normal. For a film of thickness t, 1/C per area is t/(ε ε₀) plus this one interface's inverse capacitance, and a capacitor's other interface adds its own. t counts from where the film would begin if all its atoms had the density of its middle, and each Å by which that plane is moved into the film adds 11.29/ε m²/F. A negative value only means that the film acts thinner than t. The added oxide thickness is the same quantity in Å of SiO₂. The electrode's imperfect screening is included. A small part of that, the Fermi level's rise within its bands, was worked out from its levels outside the program. Here t counts from 0.94 Å above the electrode's highest atom. Our DFT code's own output counts t from the input's dielectric_boundary, midway between the two sides, and lacks that small part, so it prints another value.", "with_relaxed_ions": {"method": "r²SCAN+rVV10, on 5×5 k-points with 0.15 eV of Gaussian smearing. A charged sheet over the film draws in 3×10¹² electrons per cm², and the values come from a straight line through the potential's change in the film. The ions relax in its field, at 0 K, with the film free along its normal and in shear but clamped in its plane. Constant forces cancel those that the first relaxation left.", "program": "Our DFT code (PAW, 500 eV)", "known_error": "The permittivity was a median of 4% from measurements at room temperature, on 39 crystals, but four of the five measured above 30 came out 18 to 110% too high. The inverse capacitance failed its check, and in trials on about 40 stacks a thicker film, a tighter relaxation or an electrode's finer k-mesh moved it by up to 0.8 m²/F, but for one that then fell into another structure.", "warnings": ["Some of these results are doubtful; see the notes after them."], "errors_from_the_lines_bend_and_any_leak_alone": {"permittivity": 0.3, "inverse_capacitance_m2_per_F": 0.05}, "static_permittivity": 34.5, "inverse_interface_capacitance_m2_per_F": 0.6, "added_oxide_thickness_A": 0.2, "notes_on_the_results": {"warnings": ["So high a permittivity rests on a soft mode, and is very sensitive to the lattice and the temperature."]}}, "with_frozen_ions": {"method": "r²SCAN+rVV10, on 5×5 k-points with 0.15 eV of Gaussian smearing. A charged sheet over the film draws in 3×10¹² electrons per cm², and the values come from a straight line through the potential's change in the film. The ions are frozen.", "program": "Our DFT code (PAW, 500 eV)", "known_error": "The permittivity was 5% too high on average, against 36 measured crystals. This inverse capacitance wasn't compared with measurements. A k-mesh twice as fine moved it by up to 0.3 m²/F on ten electrodes. VASP repeated it within 0.5 on five of the six stacks that had a value in both codes.", "errors_from_the_lines_bend_and_any_leak_alone": {"permittivity": 0.006, "inverse_capacitance_m2_per_F": 0.06}, "electronic_permittivity": 4.25, "inverse_interface_capacitance_m2_per_F": -0.9, "added_oxide_thickness_A": -0.3}, "bulk_crystal": {"method": "The dielectric response of the film's bulk crystal in r²SCAN+rVV10, along the film's normal, at 0 K and in a fixed cell", "program": "our DFT code", "known_error": "Against measurements, the electronic value was 5% too high on average (41 crystals). The static one was a median of 5% off (43), but up to 60% too high where a mode is soft, and over three times too high in rutile.", "pressure_at_this_lattice_GPa": -0.5, "static_permittivity": 36.0, "electronic_permittivity": 4.25}, "structure": {"about": "As relaxed above. The first 70 atoms are the film's.", "cell_in_the_plane_A": [[5.782, 0.0], [0.0, 5.826]], "symbols": "Sr Sr O O O O Zr Zr O O Sr Sr O O O O Zr Zr O O Sr Sr O O O O Zr Zr O O Sr Sr O O O O Zr Zr O O Sr Sr O O O O Zr Zr O O Sr Sr O O O O Zr Zr O O Sr Sr O O O O Zr Zr O O Cu Cu Cu Cu Cu Cu Cu Cu Cu Cu Cu Cu Cu Cu Cu Cu Cu Cu Cu Cu Cu Cu Cu Cu Cu Cu Cu Cu Cu Cu", "positions_A": "3.02 0.23 43.21; 5.68 3.14 43.21; 3.28 2.74 43.37; 5.42 5.65 43.37; 1.17 1.74 41.61; 1.75 4.66 41.61; 0.03 0.02 41.37; 2.89 2.93 41.37; 4.63 4.08 41.07; 4.07 1.17 41.07; 2.93 5.64 39.26; 5.77 2.72 39.26; 2.49 3.01 39.28; 0.42 0.10 39.28; 4.13 1.23 37.54; 4.56 4.15 37.54; 2.91 2.90 37.23; 0.01 -0.01 37.23; 1.67 4.58 36.92; 1.24 1.66 36.92; 2.87 0.17 35.18; 0.05 3.08 35.18; 3.34 2.79 35.18; 5.36 5.71 35.18; 1.25 1.66 33.46; 1.67 4.57 33.46; 0.01 -0.01 33.14; 2.90 2.90 33.14; 4.56 4.15 32.81; 4.14 1.24 32.81; 2.94 5.64 31.09; 5.76 2.72 31.09; 2.47 3.01 31.09; 0.45 0.10 31.09; 4.15 1.24 29.37; 4.56 4.15 29.37; 2.91 2.90 29.04; 0.02 -0.01 29.05; 1.67 4.57 28.72; 1.25 1.65 28.72; 2.87 0.17 27.00; 0.06 3.08 27.00; 3.35 2.79 27.00; 5.36 5.70 27.00; 1.26 1.65 25.28; 1.67 4.56 25.28; 0.02 -0.01 24.96; 2.91 2.90 24.95; 4.56 4.15 24.63; 4.15 1.24 24.63; 2.95 5.64 22.90; 5.76 2.72 22.90; 2.47 3.00 22.91; 0.46 0.09 22.91; 4.17 1.25 21.19; 4.55 4.16 21.19; 2.91 2.90 20.87; 0.03 5.81 20.88; 1.67 4.55 20.54; 1.27 1.64 20.54; 2.87 0.16 18.78; 0.06 3.07 18.78; 3.35 2.79 18.80; 5.37 5.70 18.82; 1.30 1.58 17.19; 1.63 4.48 17.20; 5.80 0.00 16.84; 2.90 2.92 16.81; 4.64 4.06 16.57; 4.09 1.13 16.57; 1.01 3.55 6.00; 1.59 5.30 7.64; 1.01 3.54 9.36; 1.57 5.29 11.04; 0.88 3.59 12.73; 1.59 5.23 14.40; 2.17 1.22 6.00; 2.74 2.97 7.64; 2.17 1.23 9.36; 2.73 2.99 11.09; 2.19 1.14 12.72; 2.69 3.00 14.12; 4.48 2.39 6.00; 5.06 4.13 7.64; 4.47 2.40 9.36; 5.04 4.15 11.03; 4.53 2.37 12.74; 4.97 4.06 14.59; 5.63 0.06 6.00; 0.43 1.80 7.64; 5.64 0.06 9.34; 0.44 1.78 11.05; 5.60 0.06 12.85; 0.56 1.79 14.43; 3.32 4.72 6.00; 3.90 0.64 7.64; 3.31 4.72 9.35; 3.92 0.65 11.03; 3.39 4.80 12.75; 3.86 0.80 14.60"}, "run_times": ["structure search with the learned potential PET-MAD and D3 (100 atoms): 133 s on 16 vCPUs (Intel Xeon).", "r²SCAN+rVV10 relaxation of the stack in our DFT code (100 atoms): 641 s on 16 vCPUs (AMD EPYC).", "r²SCAN+rVV10 gating of the stack with frozen ions in our DFT code (100 atoms): 927 s on 16 vCPUs (AMD EPYC).", "r²SCAN+rVV10 gating of the stack with relaxed ions in our DFT code (100 atoms): 2,251 s on 32 vCPUs (AMD EPYC).", "r²SCAN+rVV10 dielectric response of the bulk crystal in our DFT code (20 atoms): 129 s on 16 vCPUs (AMD EPYC)."]}